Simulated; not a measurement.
{"formula": "Rb2KNpSe4", "space_group": "P2/m", "property": "electric field gradients and quadrupole couplings", "method": {"name": "r²SCAN+rVV10", "program": "dft", "known_error": "In our tests on 74 crystals, none a known magnet or with a U, 83 quadrupole couplings lay typically 10% from the measured ones, but small ones can be far off, and in four salts with nearly degenerate d orbitals Fe's Mössbauer splittings were mostly 1.6 to 3 times too large."}, "notes": ["The gradients are for atoms at rest. Vzz is the tensor's principal value of largest size. A coupling is the size of eQVzz/h, for the isotope's tabulated quadrupole moment Q (Stone, IAEA, INDC(NDS)-0833, 2021). A site's number counts its element's sites in the structure's order.", "Spin–orbit coupling is left out, which can move the gradients at and beside Np. In our tests it moved some heavy elements' by next to nothing, and Bi's in Bi₂Se₃ by over half.", "The gradients are those of the magnetic state, whose order, uneven filling of the orbitals or slight distortion can give a site a gradient or an asymmetry that the structure's symmetry forbids. Where it makes a site's atoms differ, the largest is given. An NQR line leaves out the hyperfine field of that order, which would split it.", "The remaining notes are on the crystal's structure and ground state.", "A partly filled 5f shell has several states in r²SCAN, and a calculation can end in one that is up to 0.1 eV per atom above the lowest, with another gap and another ranking of the magnetic orders.", "The ground state's moments on neptunium are the spins alone, without the orbital moments that spin–orbit coupling brings. The real moments on neptunium, and their order, may be quite different, or they may vanish.", "r²SCAN puts the filled 5f levels of neptunium too high and the empty ones too low, so the real gap may be much wider than r²SCAN's.", "r²SCAN+rVV10 can choose the wrong magnetic order, or give one to a crystal that really has none."], "values": {"sites": {"Rb1": {"Vzz_1e21_V_per_m2": -4.05, "asymmetry": 0.16, "isotope": "87Rb", "quadrupole_coupling_size_MHz": 13.1, "highest_NQR_line_MHz": 6.57}, "Rb2": {"Vzz_1e21_V_per_m2": -5.54, "asymmetry": 0.44, "isotope": "87Rb", "quadrupole_coupling_size_MHz": 17.9, "highest_NQR_line_MHz": 9.23}, "K": {"Vzz_1e21_V_per_m2": -1.55, "asymmetry": 0.6, "Vzz_axis": "at 51° to its shortest bond (to Se)", "isotope": "39K", "quadrupole_coupling_size_MHz": 2.27, "highest_NQR_line_MHz": 1.2}, "Np": {"Vzz_1e21_V_per_m2": null}, "Se1": {"Vzz_1e21_V_per_m2": 7.26, "asymmetry": 0.11}, "Se2": {"Vzz_1e21_V_per_m2": -5.86, "asymmetry": 0.15}}}, "structure": {"cell": {"a": 7.856, "b": 4.345, "c": 8.172, "beta": 107.94}, "sites": [["Rb", "1a", 0, 0, 0], ["Rb", "1e", 0.5, 0.5, 0], ["K", "1f", 0, 0.5, 0.5], ["Np", "1g", 0.5, 0, 0.5], ["Se", "2m", 0.289, 0, 0.699], ["Se", "2n", 0.2976, 0.5, 0.3025]], "relaxed_in": "r²SCAN+rVV10", "starting_structure": "a calculated one from the Alexandria database"}, "ground_state": {"method": "r²SCAN+rVV10", "program": "dft", "energy_above_hull_meV_per_atom": 78, "magnetic_order": "antiferromagnetic"}, "notes_on_the_results": {"notes": ["In 10²¹ V/m², Vzz comes out as +14.6 (asymmetry 0.11) at Np. That isn't given as a value, since the f shell may be partly filled, and this calculation can't be relied on for which of its orbitals are filled."]}, "run_times": {"this_property": ["r²SCAN+rVV10 single point with electric field gradients (16 atoms, 80 k-points, spin-polarised): 4.8 min on 16 vCPUs (Intel Xeon)."]}}